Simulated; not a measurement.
{"formula": "Ni3VSeS3", "space_group": "R3m", "property": "magnetocrystalline anisotropy and orbital moments", "method": {"name": "r²SCAN with spin–orbit coupling, in the projected form, by second variation, summed by tetrahedra, without the spins' canting", "program": "dft", "known_error": "On 20 ferromagnetic metals in our tests, given their measured structures and orders, it had the measured easy direction for 16 and the anisotropy constant within a factor of two for 10, but another order can reverse its sign. r²SCAN has no unique form for spins that can tilt. On 60 random magnets with small cells, in the DFT code but with smearing, older PAW data and coarser k-meshes, the spin–orbit part in its multicollinear form, which we trust less, differed from the projected form's by a median of 21%, and had the other sign for 6."}, "notes": ["The anisotropy field is 2K/M, the magnetic hardness is √(K/μ₀M²), and the bound on the energy product is for a coercivity as large as that field.", "The anisotropy is for 0 K, and includes the dipolar energy. We haven't tested the orbital moments against measurements.", "The remaining notes are on the crystal's structure and ground state.", "Without a U, r²SCAN can turn an insulating sulfide or selenide with moments into a metal, as r²SCAN did GaV₄S₈ in our tests, though most such metals had no gap in HSE06 either.", "r²SCAN can give a metal moments that are too large, or that the real one lacks, and can choose the wrong order."], "structure": {"cell": {"a": 7.516, "c": 9.056}, "sites": [["Ni", "9b", 0.1628, 0.8372, 0], ["V", "3a", 0, 0, 0.1708], ["Se", "3a", 0, 0, 0.4281], ["S", "9b", 0.1748, 0.8252, 0.7542]], "relaxed_in": "r²SCAN", "starting_structure": "a calculated one from the Open Quantum Materials Database"}, "values": {"anisotropy_constant_MJ_per_m3": 0.48, "anisotropy_energy_meV_per_magnetic_atom": 0.15, "easy_axis": "c", "direction_is_clear_of_the_k_point_error": true, "anisotropy_field_T": 5.1, "magnetic_hardness_parameter": 3.31, "bound_on_the_energy_product_kJ_per_m3": 11, "spin_magnetisation_T": 0.23, "orbital_moments_μB": {"spins along c": {"Ni": 0.058, "Se": 0.004}, "spins along a": {"Ni": 0.055, "Se": 0.002}}}, "ground_state": {"method": "r²SCAN", "program": "dft", "energy_above_hull_meV_per_atom": 12, "magnetic_order": "ferromagnetic"}, "notes_on_the_results": {"notes": ["Spin–orbit coupling is added to the collinear state by second variation. In r²SCAN the spin moments within atomic spheres are Ni 0.76, Se 0.10, S 0.09 μB.", "The easy axis is c. Spins at right angles to it, along a, cost 0.146 meV per magnetic atom more, so K = 0.48 MJ/m³, to within about 0.03 from the k-points and how they are summed.", "In meV per magnetic atom, the energy along a less that along c is made of +0.149 from spin–orbit coupling in second variation with smearing, −0.003 from removing the smearing and +0.000 from the dipolar fields between the atoms (without a sample's shape). Half the change in each element's spin–orbit energy is Ni +0.148, V +0.007, Se +0.016, S −0.027. That splits what two elements cause together equally between them, and would add up to the first part if second order were exact.", "Orbital moments are means over a site's atoms, projected on orthogonalised (Löwdin) atomic orbitals, in second variation, and positive where parallel to the atom's spin.", "The dipolar part is summed over the spin density of the run without spin–orbit coupling. It leaves out each atom's field on itself, taking an atom to be all the points that lie nearest to it.", "In its projected form, r²SCAN sees the spin density only along the direction that is being tested, so a tilt of the spins away from that direction has no exchange field. Symmetry lets the spins cant when they lie along some of these directions. The projected form leaves out the energy of that canting, which can exceed the whole anisotropy, and reverse its sign.", "The finest k-mesh has 2,048 points. The directions' energies are summed on it by tetrahedra, which have no smearing but converge more slowly with the k-mesh. The density, the spin and orbital moments and the elements' shares have a Gaussian smearing of 0.1 eV. The PAW data and the cutoff, of 528 eV, are the defaults of the DFT code."]}, "run_times": {"this_property": ["r²SCAN single point (8 atoms, 256 k-points, spin-polarised): 50 s on 4 vCPUs (Intel Xeon).", "NumPy and SciPy, dipolar sum over the spin density: 8 s on 4 vCPUs (Intel Xeon).", "r²SCAN single point with force-theorem magnetic anisotropy, continued from the converged state (8 atoms, 256 k-points, 2,048-point k-mesh for the non-self-consistent bands, spin-polarised): 5.7 min on 4 vCPUs (Intel Xeon).", "Together these used 27 vCPU-minutes."]}}